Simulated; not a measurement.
{"material": "amorphous SiO₂/largely crystalline HfO₂ with an oxide layer of 50% Lu and 50% Ti", "family": "dipole layers between amorphous silica and largely crystalline hafnia", "design": {"dopant": "Lu", "codopant": "Ti", "share": 50}, "added_cations_1e14_per_cm2": {"Lu": 3.63, "Ti": 3.63}, "method": "Learned potentials made this structure. NEP89 quenched the two films, and PET-MAD relaxed them, and then, with every mass set to 25 u, melted the middle of the stack at 5000 K, held it at 3200 K for 4.5 ps, cooled it to 1400 K in 9 ps and then to 100 K, and relaxed it. r²SCAN at 500 eV (PAW, Γ point, dipole correction) then relaxed it for up to 12 steps, towards 0.12 eV/Å. Atoms tagged 0 stayed where the potentials put them, and those tagged 2 moved as one body. The undoped stacks' and crystalline oxides' values were calculated beforehand in the DFT code, with the same PAW files. A threshold shift is the vacuum step of a blank, which is the same stack with a layer of HfO₂, less this stack's.", "check_against_measurements": "This method missed its check: for six elements, differences between mean shifts were 0.32 V off, where 0.25 was allowed and predicting no change gives 0.44. That supports a large change's direction, and not its size. The other quantities are unchecked. No measured shift was compared for Lu. Measured with Ti alone, in other stacks: about +0.25 V for 1 nm of its oxide (Maeng et al., Applied Physics Letters 96, 082905, 2010).", "limits": "There is no silicon channel, gate metal or fixed charge, and the layer was put at the interface by hand. The potentials have no explicit long-range electrostatics. PET-MAD's energies favour large dipoles more than r²SCAN's do, so it probably exaggerates differences between layers. The slab's free faces can set its gap. The melt's height is fixed by an assumed volume for each oxide, which the added thickness mostly repeats.", "note": "This is one small glass. Its step scatters from glass to glass by 0.6 to 1.2 V, depending on the layer, so only the mean of many is a prediction. A state's shares are as the DFT code divides it among the atoms, and another division would give other shares.", "zero_of_the_shifts": "The blank only adds HfO₂ to HfO₂, which should shift nothing, yet its vacuum step lies 0.26 ± 0.05 V from that of the stack with no layer, for an unknown cause. So the zero of these shifts is unsure by about that much, and those from the blank were mostly more negative than the measured ones. This layer's mean shift is negative from the blank and positive from the stack with no layer, so the calculation doesn't show which way it moves a threshold.", "threshold_shift_of_all_cells_V": {"mean": -0.128, "standard_error": 0.069, "cells": 127, "mean_from_the_stack_with_no_layer": 0.135}, "r2SCAN": {"vacuum_step_hafnia_less_silica_eV": -1.805, "slab_gap_eV": 3.18, "highest_filled_state_shares": {"O": 0.9, "Si": 0.02, "Hf": 0.01, "Ti": 0.0, "Lu": 0.07}, "lowest_empty_state_shares": {"O": 0.37, "Si": 0.01, "Hf": 0.52, "Ti": 0.1, "Lu": 0.0}, "threshold_shift_V": 0.454, "largest_force_left_eV_per_angstrom": 0.075, "dopants": {"Lu": {"effective_coordination_number": 4.97, "oxygen_bond_angstrom": 2.2, "share_of_its_oxygens_on_Si": 0.23, "share_of_its_oxygens_on_Hf": 0.46}, "Ti": {"effective_coordination_number": 4.27, "oxygen_bond_angstrom": 1.861, "share_of_its_oxygens_on_Si": 0.28, "share_of_its_oxygens_on_Hf": 0.56}}, "Si_O_Si_bridges": 42, "oxygens_on_one_Si": 12, "O_O_bonds": 0}, "structure_from_the_learned_potentials": {"cell_angstrom": [10.5, 10.5, 29.0], "elements": "O O O O Si O O Si O Si O Si O O O O O Si Si O O Si Si Si O Si O O O Si O O O Si Si O O O Si O Si O O Si O Si O O Si O O O O O Si O O O O O O Si O Si Si O O O Si O O Si O O Hf O O O O O Hf O Hf Hf O O O Hf Hf O Hf Hf O O Hf Hf O O O O O O O O O Hf O O Hf Hf O O O O O O O Hf O O O Hf Hf Hf O Hf Hf O O O Hf O O O Hf O O O Hf O Hf O Hf O O O Ti O Ti Lu Lu Ti O O O O O O O O O O Lu Ti O Lu", "tags": "1110101011001110101010100111111101010000011100000000000110011100111100011122121222121121222221111111221212212122121121211121112222122112211121221111111111111111111111", "positions_angstrom": [[1.668, 3.918, 11.168], [7.678, 8.4, 9.652], [1.802, 6.251, 18.598], [5.884, 2.443, 5.574], [6.784, 3.907, 16.738], [0.564, 1.267, 5.489], [9.988, 2.591, 12.148], [8.22, 1.629, 8.374], [8.597, 6.116, 9.626], [2.371, 5.235, 10.398], [4.979, 0.571, 7.339], [3.121, 4.092, 7.756], [4.271, 2.636, 12.013], [2.954, 8.363, 9.625], [0.969, 8.472, 12.721], [8.508, 2.124, 5.334], [8.986, 8.551, 11.9], [9.2, 8.319, 5.951], [1.522, 7.846, 9.07], [8.0, 7.351, 5.345], [5.837, 1.165, 9.836], [5.835, 0.018, 8.592], [7.565, 8.81, 11.212], [1.862, 1.843, 8.851], [3.276, 1.653, 5.705], [4.395, 7.819, 9.121], [8.333, 1.854, 9.957], [3.375, 4.722, 9.237], [10.34, 6.368, 11.628], [10.463, 8.016, 11.559], [9.962, 4.146, 10.055], [0.375, 8.486, 10.042], [7.012, 6.582, 7.622], [9.292, 5.369, 10.856], [3.934, 6.487, 6.243], [1.448, 6.244, 9.459], [9.583, 1.3, 7.57], [5.411, 6.386, 5.549], [4.66, 1.943, 6.523], [0.157, 7.94, 5.302], [6.974, 6.236, 6.021], [7.215, 2.368, 12.155], [3.155, 1.635, 9.774], [0.312, 3.02, 10.829], [1.915, 0.639, 7.759], [9.534, 1.0, 5.967], [1.792, 3.168, 7.888], [2.84, 7.321, 5.384], [8.152, 7.243, 8.582], [7.395, 0.229, 8.186], [2.162, 9.77, 5.498], [4.149, 7.168, 7.685], [7.429, 4.682, 5.702], [3.195, 5.057, 6.468], [1.643, 8.293, 5.881], [2.118, 1.256, 12.196], [5.088, 6.821, 10.16], [9.048, 9.944, 5.7], [7.467, 2.858, 7.616], [8.393, 4.707, 12.048], [0.901, 6.754, 15.939], [7.073, 1.368, 10.889], [4.41, 3.12, 7.613], [1.981, 0.748, 6.114], [3.543, 1.37, 11.343], [0.584, 1.81, 9.824], [5.347, 9.091, 8.968], [4.359, 10.482, 11.574], [7.337, 3.072, 6.008], [9.196, 7.953, 7.554], [1.437, 8.235, 7.478], [8.53, 3.197, 12.685], [2.159, 3.583, 17.893], [5.281, 8.485, 14.966], [2.162, 0.52, 23.27], [0.41, 6.918, 23.695], [9.775, 6.18, 18.574], [2.166, 9.766, 21.686], [2.195, 8.598, 17.743], [5.663, 9.774, 21.683], [9.161, 0.521, 23.268], [5.662, 7.247, 21.884], [9.089, 9.446, 19.313], [5.662, 0.524, 23.267], [7.493, 7.57, 15.511], [10.033, 0.244, 14.52], [5.662, 1.997, 21.877], [6.824, 9.242, 16.243], [7.413, 8.36, 22.166], [7.413, 4.478, 23.64], [5.662, 5.773, 23.271], [0.414, 3.106, 22.168], [3.914, 4.477, 23.643], [0.393, 3.548, 19.882], [5.209, 9.68, 13.153], [5.572, 4.186, 19.593], [2.377, 4.949, 14.382], [3.992, 8.506, 20.035], [4.768, 10.347, 16.8], [9.773, 8.683, 17.665], [0.412, 4.476, 23.64], [9.163, 7.242, 21.874], [7.653, 10.424, 17.845], [7.415, 6.92, 23.693], [8.133, 3.998, 17.7], [7.413, 3.11, 22.166], [2.162, 7.239, 21.88], [0.421, 8.694, 20.038], [3.911, 8.358, 22.17], [5.108, 1.301, 15.507], [7.413, 9.728, 23.641], [0.411, 9.726, 23.637], [3.875, 3.271, 20.068], [2.162, 1.989, 21.879], [7.431, 8.433, 20.004], [9.91, 2.058, 16.986], [3.91, 6.919, 23.698], [5.68, 7.452, 19.474], [9.164, 1.992, 21.879], [4.204, 6.519, 16.008], [2.081, 0.75, 18.94], [2.399, 4.758, 19.583], [3.912, 3.11, 22.168], [2.232, 9.414, 19.548], [5.715, 8.09, 17.637], [3.758, 8.532, 16.439], [2.162, 5.77, 23.272], [5.662, 4.525, 21.685], [3.912, 1.669, 23.694], [3.914, 9.728, 23.644], [8.181, 1.822, 18.152], [7.411, 1.671, 23.692], [9.16, 9.77, 21.683], [6.996, 5.762, 19.605], [0.846, 2.146, 18.473], [9.163, 4.519, 21.682], [0.412, 1.667, 23.698], [9.642, 0.965, 19.269], [8.804, 4.897, 19.492], [5.401, 4.074, 17.602], [9.162, 5.772, 23.266], [4.327, 5.8, 19.517], [0.413, 8.356, 22.166], [2.165, 4.518, 21.687], [2.444, 8.842, 15.039], [3.855, 8.113, 12.86], [10.081, 1.882, 15.031], [7.405, 2.991, 19.869], [5.977, 6.571, 15.055], [2.82, 3.106, 13.444], [2.015, 7.001, 13.988], [0.554, 7.276, 17.556], [6.55, 0.109, 14.665], [1.338, 2.057, 14.732], [8.76, 3.024, 14.266], [3.925, 0.449, 14.164], [7.258, 10.386, 11.537], [6.709, 4.94, 15.558], [6.827, 2.27, 16.502], [6.336, 8.184, 12.067], [4.126, 3.014, 15.262], [5.569, 6.002, 13.388], [3.234, 4.633, 16.258], [4.746, 6.827, 11.987], [3.057, 5.939, 11.685], [1.592, 10.413, 13.782]]}, "structure_after_r2SCAN": {"cell_angstrom": [10.5, 10.5, 29.0], "elements": "O O O O Si O O Si O Si O Si O O O O O Si Si O O Si Si Si O Si O O O Si O O O Si Si O O O Si O Si O O Si O Si O O Si O O O O O Si O O O O O O Si O Si Si O O O Si O O Si O O Hf O O O O O Hf O Hf Hf O O O Hf Hf O Hf Hf O O Hf Hf O O O O O O O O O Hf O O Hf Hf O O O O O O O Hf O O O Hf Hf Hf O Hf Hf O O O Hf O O O Hf O O O Hf O Hf O Hf O O O Ti O Ti Lu Lu Ti O O O O O O O O O O Lu Ti O Lu", "tags": "1110101011001110101010100111111101010000011100000000000110011100111100011122121222121121222221111111221212212122121121211121112222122112211121221111111111111111111111", "positions_angstrom": [[1.629, 3.909, 11.141], [7.634, 8.39, 9.639], [1.687, 6.231, 18.559], [5.884, 2.443, 5.574], [6.64, 3.877, 16.681], [0.564, 1.267, 5.489], [9.94, 2.599, 12.134], [8.22, 1.629, 8.374], [8.613, 6.129, 9.622], [2.326, 5.226, 10.37], [4.979, 0.571, 7.339], [3.121, 4.092, 7.756], [4.226, 2.617, 12.027], [2.92, 8.328, 9.64], [0.909, 8.496, 12.666], [8.508, 2.124, 5.334], [8.92, 8.478, 11.89], [9.2, 8.319, 5.951], [1.491, 7.827, 9.059], [8.0, 7.351, 5.345], [5.828, 1.162, 9.832], [5.835, 0.018, 8.592], [7.511, 8.8, 11.198], [1.862, 1.843, 8.851], [3.276, 1.653, 5.705], [4.37, 7.824, 9.117], [8.33, 1.854, 9.956], [3.362, 4.728, 9.235], [10.342, 6.345, 11.623], [10.405, 7.995, 11.524], [9.929, 4.129, 10.032], [0.324, 8.462, 10.011], [7.012, 6.582, 7.622], [9.283, 5.358, 10.844], [3.934, 6.487, 6.243], [1.402, 6.221, 9.422], [9.583, 1.3, 7.57], [5.411, 6.386, 5.549], [4.66, 1.943, 6.523], [0.157, 7.94, 5.302], [6.974, 6.236, 6.021], [7.175, 2.37, 12.134], [3.157, 1.655, 9.765], [0.276, 3.003, 10.81], [1.915, 0.639, 7.759], [9.534, 1.0, 5.967], [1.792, 3.168, 7.888], [2.84, 7.321, 5.384], [8.152, 7.243, 8.582], [7.395, 0.229, 8.186], [2.162, 9.77, 5.498], [4.149, 7.168, 7.685], [7.429, 4.682, 5.702], [3.195, 5.057, 6.468], [1.643, 8.293, 5.881], [2.058, 1.246, 12.145], [5.072, 6.811, 10.138], [9.048, 9.944, 5.7], [7.467, 2.858, 7.616], [8.351, 4.715, 12.017], [0.856, 6.7, 15.919], [7.064, 1.362, 10.872], [4.41, 3.12, 7.613], [1.981, 0.748, 6.114], [3.506, 1.361, 11.332], [0.573, 1.795, 9.813], [5.306, 9.108, 8.98], [4.316, 10.472, 11.543], [7.337, 3.072, 6.008], [9.196, 7.953, 7.554], [1.437, 8.235, 7.478], [8.477, 3.21, 12.66], [1.996, 3.554, 17.84], [5.163, 8.462, 14.945], [2.006, 0.495, 23.213], [0.253, 6.894, 23.637], [9.642, 6.138, 18.527], [2.009, 9.742, 21.629], [2.049, 8.585, 17.696], [5.506, 9.749, 21.625], [9.005, 0.497, 23.211], [5.506, 7.222, 21.826], [8.941, 9.415, 19.246], [5.506, 0.499, 23.21], [7.369, 7.55, 15.473], [9.918, 0.256, 14.438], [5.506, 1.972, 21.82], [6.688, 9.215, 16.204], [7.257, 8.336, 22.109], [7.256, 4.454, 23.582], [5.506, 5.749, 23.214], [0.257, 3.082, 22.111], [3.757, 4.453, 23.586], [0.256, 3.502, 19.841], [5.111, 9.656, 13.133], [5.423, 4.161, 19.531], [2.236, 4.937, 14.309], [3.836, 8.477, 19.983], [4.601, 10.323, 16.757], [9.642, 8.65, 17.614], [0.256, 4.452, 23.582], [9.006, 7.217, 21.816], [7.504, 10.39, 17.808], [7.259, 6.896, 23.636], [7.986, 3.966, 17.648], [7.257, 3.086, 22.108], [2.006, 7.215, 21.823], [0.274, 8.668, 19.984], [3.755, 8.334, 22.113], [4.943, 1.278, 15.476], [7.256, 9.704, 23.584], [0.254, 9.701, 23.58], [3.73, 3.241, 20.014], [2.006, 1.965, 21.821], [7.278, 8.41, 19.947], [9.764, 2.02, 16.933], [3.754, 6.895, 23.641], [5.528, 7.428, 19.421], [9.007, 1.968, 21.822], [4.055, 6.499, 15.918], [1.92, 0.72, 18.877], [2.247, 4.712, 19.527], [3.755, 3.085, 22.111], [2.082, 9.391, 19.495], [5.56, 8.052, 17.586], [3.619, 8.499, 16.396], [2.006, 5.745, 23.214], [5.505, 4.5, 21.627], [3.755, 1.645, 23.637], [3.757, 9.703, 23.586], [8.028, 1.784, 18.1], [7.255, 1.646, 23.635], [9.004, 9.745, 21.626], [6.847, 5.74, 19.561], [0.689, 2.114, 18.415], [9.007, 4.494, 21.625], [0.256, 1.643, 23.64], [9.486, 0.934, 19.216], [8.646, 4.873, 19.429], [5.261, 4.081, 17.543], [9.006, 5.748, 23.208], [4.177, 5.767, 19.463], [0.257, 8.331, 22.108], [2.008, 4.494, 21.63], [2.333, 8.833, 14.983], [3.784, 8.085, 12.824], [9.98, 1.884, 14.988], [7.244, 2.967, 19.82], [5.861, 6.55, 15.003], [2.713, 3.094, 13.399], [1.954, 6.996, 13.902], [0.441, 7.239, 17.516], [6.412, 0.1, 14.641], [1.24, 2.051, 14.71], [8.684, 3.061, 14.244], [3.79, 0.423, 14.12], [7.263, 10.382, 11.513], [6.584, 4.911, 15.503], [6.666, 2.239, 16.462], [6.269, 8.196, 12.054], [3.954, 2.995, 15.253], [5.513, 5.967, 13.332], [3.044, 4.641, 16.207], [4.691, 6.806, 11.944], [2.991, 5.938, 11.661], [1.491, 10.415, 13.739]]}, "run_times": ["melt and quench of 2 cells with the learned potential PET-MAD, 64 runs (166 atoms): 2,174 to 5,168 s each on 4 vCPUs (AMD EPYC, Intel Xeon).", "r²SCAN relaxation, 128 runs (166 atoms): 127 to 1,199 s each on 16 vCPUs (AMD EPYC, Intel Xeon).", "HSE06 single point, 3 runs (166 atoms): 508 to 997 s each on 16 vCPUs (AMD EPYC, Intel Xeon)."]}